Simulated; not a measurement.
{"step": "SiFI2* → SiI2* + F*", "face": "NiSi₂(111)", "about": "Part of a network of reactions for the thermal atomic layer deposition of NiSi2 on itself. The slab was cut from the crystal at rev-vdW-DF2's lattice (a = 5.437 Å), and is 10.9 Å thick, with its lowest 50% of atoms held and Si outermost. In rev-vdW-DF2 it had the lowest surface energy of 18 endings of 9 low-index faces that aren't polar, each in its smallest cell, at chemical potentials midway between those of the film's equilibria with its two neighbouring solids. In rev-vdW-DF2's tests of this slab with Cl, CO and an adatom, a finer k-mesh than the energies' moved an energy of adsorption by up to 0.02 eV (2.5%), a wider cell (where the site was the same) by 0.009 eV (1.1%), and more held layers by 0.01 eV (1.2%), where the percentages are of those energies' mean size.", "method": "Plane-wave PAW DFT in our DFT code. rev-vdW-DF2 made the structures and vibrations, from starts that learned potentials proposed, and r²SCAN+rVV10, optB88-vdW and RPBE are single points on those structures. optB88-vdW is close kin to rev-vdW-DF2, so their agreement shows little, and RPBE has no dispersion, so it binds large fragments too weakly. A star marks what is adsorbed. Each fragment is alone in its cell on a clean face, where a film that grows is crowded and rough. Energies are electronic, with no zero-point energy unless they say so. The slab is Ni36Si72, with its lowest 54 atoms held, in a cell of 1.15 nm² by 27.5 Å, with a dipole correction. Its k-mesh is 2×2 shifted for structures and 3×3 shifted for energies, which are extrapolated from a Gaussian smearing of 0.2 eV. Each energy had a search for lower electronic states. rev-vdW-DF2's also tested for a magnet, and the other methods have spin only where it found one. Wavenumbers are with the slab held still, so by the reduced mass the stretch of a bond to one of its atoms is too low, by up to about half where that atom is much the lighter. Reactants and products are each at their lowest found, and apart, from runs that aren't among those timed here. Atoms count as bonded within 1.22 times the sum of their covalent radii plus 0.1 Å, and hollows of different stacking aren't told apart.", "search": "The learned potential PET-MAD began 18 scans and 40 guesses with the bonds half made, and refined the lowest, which it also tried at 24 other places. Another learned potential climbed from 32 copies of the lowest tops. DFT tried 1 of the lowest paths, and a lower one may exist. Moves between sites and conformers are taken to be faster than the step. One calculator jumped between all these structures, which is the likely cause of any warning on its trajectory's energy.", "known_errors": ["Against 15 barriers of small molecules on Ru, Rh, Ir and NiAl, derived from measurements (three are those of functionals that match molecular beams, one of them RPBE), the mean absolute error was 0.41 eV (46% of the mean size) in rev-vdW-DF2, 0.50 (55%) in r²SCAN+rVV10, 0.35 (39%) in optB88-vdW and 0.16 (18%) in RPBE. On average rev-vdW-DF2 put the 7 from the gas 0.56 eV (77%) too low, the 5 splittings on the surface 0.29 eV (31%) too low and the 3 recombinations 0.28 eV (22%) too high. In rev-vdW-DF2, 29 differences between them of over 0.2 eV (0.87 on average) were 58% off, and 86% had the right sign. So rev-vdW-DF2 missed our pass mark (0.2 eV and 25%, with differences under 50% off and 85% right in sign). RPBE met it. Trends between faces are barely tested. No measured case had a halogen, a precursor or a large ligand, or was on Mo or a silicide.", "A random 162 steps were searched again on PET-MAD alone, about three times as hard and from another seed. In rev-vdW-DF2 its top was over 0.1 eV lower (about 14% of a typical barrier) in 24, and that much higher in 11. Only 10 of the lower ones were converged saddles that lead to the products, and those were at most 0.5 eV lower.", "As a test of the program alone, VASP made r²SCAN+rVV10 single points on the same structures for 1099 steps of smaller fragments without spin. Its barriers differed from our DFT code's by a mean 0.004 eV (0.6% of their mean size), and by at most 0.03."], "outcome": "The top is a saddle that was converged on DFT's forces, with a negative curvature along its mode. DFT relaxations from its two sides gave the structures before and after it. Those could stop at 0.05 eV/Å, so either may be a shelf and no true minimum.", "top_above_the_reactants_eV": {"rev-vdW-DF2": 0.96, "r²SCAN+rVV10": 1.1, "optB88-vdW": 1.04, "RPBE": 1.1, "range": "0.14 eV, 13% of their mean size (0.14 eV without RPBE)"}, "rates": {"about": "By transition-state theory, at kT/h over the highest in free energy of the top and the two sides, with no tunnelling, diffusion or count of equivalent paths. Where two fragments meet, a constant is per site, and is to be multiplied by both coverages. The adsorbate's atoms vibrate harmonically on a rigid slab, with imaginary modes and those under 50 cm⁻¹ raised to that, which understates the entropy of what is loosely bound.", "°C": [200, 300, 400], "forward": {"rev-vdW-DF2_zero_point_change_to_the_top_eV": -0.04, "rev-vdW-DF2_prefactor_over_the_top_at_300_°C_per_s": "4.0e+12", "log10_rate_constant_per_s": {"rev-vdW-DF2": [2.8, 4.5, 5.7], "r²SCAN+rVV10": [1.3, 3.3, 4.7], "optB88-vdW": [1.9, 3.8, 5.1], "RPBE": [1.3, 3.3, 4.7], "range": [1.5, 1.2, 1.0], "range_without_RPBE": [1.5, 1.2, 1.0]}}}, "in_rev-vdW-DF2": {"apart": {"SiFI2*": "Si to 1 Si", "F*": "F to 1 Si"}, "along_the_path": {"before": {"eV_against_the_top_on_the_structures_mesh": -0.47, "parting_F1–Si2_Å": 1.63, "bonded": "Si to 1 Ni and 2 Si"}, "top": {"eV_against_the_top_on_the_structures_mesh": 0.0, "parting_F1–Si2_Å": 1.84, "bonded": "F to 1 Si; Si to 1 Ni and 2 Si"}, "after": {"eV_against_the_top_on_the_structures_mesh": -0.64, "parting_F1–Si2_Å": 3.17, "bonded": "F to 1 Si; Si to 1 Ni and 1 Si"}}, "at_the_top": {"bonds_to_the_slab_Å": {"F1–Si(s)": [2.0], "Si2–Si(s)": [2.4, 2.85], "Si2–Ni(s)": [2.41]}, "own_bonds_Å": {"F1–Si2": 1.84, "Si2–I3": 2.57, "Si2–I4": 2.48}, "bader_charge_e": -0.41, "bader_charges_e": {"F1": -0.89, "Si2": 1.27, "I3": -0.37, "I4": -0.41}, "work_function_eV": {"clean": 4.74, "with_it": 4.9}, "d_band_centre_of_the_bonded_atoms_when_clean_eV": -2.67, "largest_move_of_a_slab_atom_Å": 0.12, "wavenumbers_cm-1": "109i 19 32 42 54 62 100 182 205 285 371 423", "structure_Å": "F1 0.00 0.00 1.88; Si2 0.90 1.59 1.65; I3 -0.97 2.72 3.00; I4 2.79 1.26 3.23; Si(s) -0.64 -0.15 -0.01; Ni(s) 1.26 1.01 -0.66; Si(s) 1.32 3.35 0.07"}}, "notes": ["SiI2* has no energy, as it relaxed to SiI* + I*."], "run_times": ["a search for a fragment's poses with the learned potential PET-MAD (112 atoms): 330 s on 16 vCPUs (AMD EPYC).", "a search for a step's saddles with the learned potential PET-MAD (112 atoms): 2,062 s on 16 vCPUs (AMD EPYC).", "rev-vdW-DF2 search for a saddle and its ends in our DFT code, with the learned potential PET-MAD choosing the steps (112 atoms): 477 s on 16 vCPUs (AMD EPYC).", "rev-vdW-DF2 relaxation of a slab in our DFT code (108 atoms): 33 s on 16 vCPUs (AMD EPYC).", "rev-vdW-DF2 single point on a slab in our DFT code, with a search for lower electronic states, 3 runs (108 to 112 atoms): 26 to 305 s each on 16 vCPUs (AMD EPYC).", "r²SCAN+rVV10 single point on a slab in our DFT code, with a search for lower electronic states, 2 runs (108 to 112 atoms): 128 to 177 s each on 16 vCPUs (AMD EPYC).", "optB88-vdW single point on a slab in our DFT code, with a search for lower electronic states, 2 runs (108 to 112 atoms): 47 s each on 16 vCPUs (AMD EPYC).", "RPBE single point on a slab in our DFT code, with a search for lower electronic states, 2 runs (108 to 112 atoms): 42 to 45 s each on 16 vCPUs (AMD EPYC).", "searches for saddles and their ends with a learned potential, and not DFT (112 atoms): 14 s on one shared H100.", "rev-vdW-DF2 force constants of an adsorbate by finite differences in our DFT code (112 atoms): 302 s on 16 vCPUs (AMD EPYC)."]}